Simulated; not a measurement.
{"formula": "Na2BaSi4", "space_group": "Ima2", "property": "electric field gradients and quadrupole couplings", "method": {"name": "r²SCAN", "program": "dft", "known_error": "In our tests on 74 crystals, 83 quadrupole couplings of various elements lay typically 10% from the measured ones, and within 25% four times in five, though small ones can be far off."}, "notes": ["The gradients are for atoms at rest. Vzz is the tensor's principal value of largest size. A coupling is the size of eQVzz/h, for the isotope's tabulated quadrupole moment Q (Stone, IAEA, INDC(NDS)-0833, 2021). A site's number counts its element's sites in the structure's order.", "The remaining notes are on the crystal's structure and ground state.", "The gap in r²SCAN is typically 20 to 30% too narrow, by our tests."], "caution": "Some of these results are doubtful; see the notes after them.", "structure": {"cell": {"a": 9.521, "b": 18.062, "c": 8.566}, "sites": [["Na", "4a", 0, 0, 0], ["Na", "4b", 0.25, 0.1243, 0.1659], ["Na", "8c", 0.0331, 0.226, 0.5021], ["Ba", "4a", 0, 0, 0.4995], ["Ba", "4b", 0.25, 0.6669, 0.3312], ["Si", "4b", 0.25, 0.0273, 0.7777], ["Si", "4b", 0.25, 0.1187, 0.5752], ["Si", "4b", 0.25, 0.5468, 0.7246], ["Si", "4b", 0.25, 0.635, 0.9376], ["Si", "8c", 0.1214, 0.6596, 0.7043], ["Si", "8c", 0.1222, 0.1405, 0.8106]], "relaxed_in": "r²SCAN", "starting_structure": "a measured one from the Crystallography Open Database"}, "values": {"sites": {"Na1": {"Vzz_1e21_V_per_m2": 0.43, "asymmetry": 0.35, "Vzz_axis": "at 90° to its shortest bond (to Si)", "isotope": "23Na", "quadrupole_coupling_size_MHz": 1.08, "highest_NQR_line_MHz": 0.553}, "Na2": {"Vzz_1e21_V_per_m2": -0.63, "asymmetry": 0.41, "Vzz_axis": "at 56° to its shortest bond (to Si)", "isotope": "23Na", "quadrupole_coupling_size_MHz": 1.58, "highest_NQR_line_MHz": 0.809}, "Na3": {"Vzz_1e21_V_per_m2": -0.62, "asymmetry": 0.22, "Vzz_axis": "at 25° to its shortest bond (to Si)", "isotope": "23Na", "quadrupole_coupling_size_MHz": 1.57, "highest_NQR_line_MHz": 0.79}, "Ba1": {"Vzz_1e21_V_per_m2": -9.27, "asymmetry": 0.19, "isotope": "137Ba", "quadrupole_coupling_size_MHz": 52.9, "highest_NQR_line_MHz": 26.6}, "Ba2": {"Vzz_1e21_V_per_m2": 4.99, "asymmetry": 0.97, "isotope": "137Ba", "quadrupole_coupling_size_MHz": 28.5, "highest_NQR_line_MHz": 16.3}, "Si1": {"Vzz_1e21_V_per_m2": 0.83, "asymmetry": 0.56}, "Si2": {"Vzz_1e21_V_per_m2": -0.27, "asymmetry": 0.96}, "Si3": {"Vzz_1e21_V_per_m2": -1.52, "asymmetry": 0.23}, "Si4": {"Vzz_1e21_V_per_m2": -1.68, "asymmetry": 0.32}, "Si5": {"Vzz_1e21_V_per_m2": -1.72, "asymmetry": 0.56}, "Si6": {"Vzz_1e21_V_per_m2": -2.03, "asymmetry": 0.19}}}, "ground_state": {"method": "r²SCAN", "program": "dft", "energy_above_hull_meV_per_atom": 0, "magnetic_order": "none"}, "notes_on_the_results": {"notes": ["Where the asymmetry is near 1, Vzz's sign and axis say little."]}, "run_times": {"this_property": ["r²SCAN single point with electric field gradients (28 atoms, 48 k-points): 16 s on 16 vCPUs (AMD EPYC)."]}}